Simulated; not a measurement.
{"material": "amorphous SiO₂/largely crystalline HfO₂ with an oxide layer of 75% Mg and 25% Y", "family": "dipole layers between amorphous silica and largely crystalline hafnia", "design": {"dopant": "Mg", "codopant": "Y", "share": 25}, "added_cations_1e14_per_cm2": {"Mg": 5.44, "Y": 1.81}, "method": "Learned potentials made this structure. NEP89 quenched the two films, and PET-MAD relaxed them, and then, with every mass set to 25 u, melted the middle of the stack at 5000 K, held it at 3200 K for 4.5 ps, cooled it to 1400 K in 9 ps and then to 100 K, and relaxed it. r²SCAN at 500 eV (PAW, Γ point, dipole correction) then relaxed it for up to 12 steps, towards 0.12 eV/Å. Atoms tagged 0 stayed where the potentials put them, and those tagged 2 moved as one body. The undoped stacks' and crystalline oxides' values were calculated beforehand in the DFT code, with the same PAW files. A threshold shift is the vacuum step of a blank, which is the same stack with a layer of HfO₂, less this stack's.", "check_against_measurements": "This method missed its check: for six elements, differences between mean shifts were 0.32 V off, where 0.25 was allowed and predicting no change gives 0.44. That supports a large change's direction, and not its size. The other quantities are unchecked. Measured with Y alone, in other stacks: −0.14 V for 0.1 nm of its oxide, and −0.22 V for 0.7 nm (Zheng et al., IEEE Transactions on Electron Devices, 2022).", "limits": "There is no silicon channel, gate metal or fixed charge, and the layer was put at the interface by hand. The potentials have no explicit long-range electrostatics. PET-MAD's energies favour large dipoles more than r²SCAN's do, so it probably exaggerates differences between layers. The slab's free faces can set its gap. The melt's height is fixed by an assumed volume for each oxide, which the added thickness mostly repeats.", "note": "This is one small glass. Its step scatters from glass to glass by 0.6 to 1.2 V, depending on the layer, so only the mean of many is a prediction. A state's shares are as the DFT code divides it among the atoms, and another division would give other shares.", "zero_of_the_shifts": "The blank only adds HfO₂ to HfO₂, which should shift nothing, yet its vacuum step lies 0.26 ± 0.05 V from that of the stack with no layer, for an unknown cause. So the zero of these shifts is unsure by about that much, and those from the blank were mostly more negative than the measured ones.", "threshold_shift_of_all_cells_V": {"mean": -0.3, "standard_error": 0.068, "cells": 128, "mean_from_the_stack_with_no_layer": -0.035}, "r2SCAN": {"vacuum_step_hafnia_less_silica_eV": -1.048, "slab_gap_eV": 4.016, "highest_filled_state_shares": {"O": 0.95, "Si": 0.0, "Hf": 0.03, "Y": 0.0, "Mg": 0.02}, "lowest_empty_state_shares": {"O": 0.5, "Si": 0.02, "Hf": 0.15, "Y": 0.31, "Mg": 0.03}, "threshold_shift_V": -0.545, "largest_force_left_eV_per_angstrom": 0.098, "dopants": {"Mg": {"effective_coordination_number": 4.23, "oxygen_bond_angstrom": 2.001, "share_of_its_oxygens_on_Si": 0.35, "share_of_its_oxygens_on_Hf": 0.6}, "Y": {"effective_coordination_number": 4.19, "oxygen_bond_angstrom": 2.181, "share_of_its_oxygens_on_Si": 0.56, "share_of_its_oxygens_on_Hf": 0.33}}, "Si_O_Si_bridges": 42, "oxygens_on_one_Si": 11, "O_O_bonds": 0}, "structure_from_the_learned_potentials": {"cell_angstrom": [10.5, 10.5, 29.0], "elements": "O O O Si O O Si O O Si Si Si O O Si Si O Si O Si O Si Si Si O O Si O Si O O O Si Si O O Si O O Si O O Si O O O O O O O O O O Si O Si Si O O Si O O O O O O O O Si O O O O O O O Hf Hf Hf Hf Hf Hf O Hf O Hf O O O O Hf O Hf O O O Hf O O Hf O O O O O O Hf Hf O O O O Hf Hf O O O O O O O O O O Hf O O O O O Hf Hf Hf Hf O Hf O Hf O O O O O Hf Y Mg O O Mg Mg Mg O O O O O Mg O Mg O Y", "tags": "10010000100000111011110111110010001010000100001011110011000110000111010121122221211111121222112222112211111121212121211121222121221122221212122111111111111111111", "positions_angstrom": [[0.59, 1.984, 11.954], [1.394, 6.51, 7.755], [8.62, 4.161, 5.498], [0.717, 6.626, 11.331], [8.257, 10.079, 9.037], [5.277, 7.773, 5.969], [3.845, 8.242, 6.537], [9.301, 0.424, 6.936], [4.767, 8.611, 10.216], [4.896, 7.31, 9.248], [1.675, 0.043, 9.123], [8.517, 4.153, 8.626], [9.757, 8.275, 7.669], [2.667, 0.768, 8.086], [8.104, 10.182, 10.644], [3.923, 6.883, 14.547], [1.96, 3.64, 13.975], [6.628, 7.547, 6.823], [4.631, 6.035, 10.222], [1.874, 0.982, 12.067], [3.183, 1.792, 12.516], [7.896, 7.691, 12.489], [4.367, 3.67, 6.54], [5.518, 9.141, 11.529], [8.908, 0.993, 11.052], [0.077, 5.142, 11.518], [8.994, 4.815, 11.584], [0.396, 7.548, 12.606], [2.022, 5.938, 6.372], [6.277, 7.185, 8.39], [8.733, 8.904, 11.597], [3.202, 4.806, 6.406], [3.911, 0.792, 7.076], [8.727, 9.536, 7.587], [5.611, 2.446, 10.488], [3.847, 7.892, 8.141], [9.497, 1.855, 12.294], [3.892, 2.138, 6.118], [4.679, 3.568, 8.13], [0.535, 7.675, 8.476], [0.061, 2.708, 6.666], [8.855, 3.364, 12.328], [7.195, 4.681, 6.168], [7.486, 8.92, 6.756], [1.434, 8.998, 8.719], [0.747, 5.16, 5.656], [10.105, 0.845, 16.343], [3.81, 9.864, 6.295], [0.065, 7.19, 9.943], [6.575, 10.275, 11.056], [6.392, 7.82, 11.963], [1.548, 10.413, 13.225], [7.202, 4.192, 7.706], [10.064, 4.243, 6.317], [8.316, 6.123, 12.313], [3.684, 5.807, 11.554], [5.148, 2.332, 9.058], [7.341, 6.294, 6.107], [0.371, 0.977, 8.922], [3.32, 3.291, 13.11], [2.129, 0.199, 10.659], [2.702, 7.331, 5.783], [9.688, 4.899, 7.769], [8.979, 2.593, 8.742], [5.714, 4.137, 5.69], [2.307, 6.526, 11.124], [3.453, 4.238, 11.797], [8.328, 4.754, 10.097], [9.943, 1.676, 7.791], [4.174, 6.373, 13.008], [5.21, 1.019, 8.072], [4.618, 9.716, 12.684], [9.994, 0.902, 23.502], [3.042, 9.64, 19.816], [9.755, 9.778, 19.807], [1.245, 3.295, 21.486], [2.997, 4.712, 21.968], [1.245, 2.05, 23.074], [8.25, 7.294, 23.077], [9.948, 5.944, 17.536], [6.497, 4.714, 21.967], [10.273, 0.464, 18.266], [4.373, 1.519, 18.684], [8.283, 3.51, 19.412], [3.422, 5.704, 15.568], [2.97, 0.209, 17.977], [9.724, 2.131, 19.195], [8.256, 8.544, 21.495], [5.006, 4.646, 17.951], [1.246, 5.823, 21.687], [9.997, 9.959, 21.98], [1.248, 8.544, 21.494], [1.059, 3.352, 19.233], [6.461, 7.315, 19.011], [10.0, 8.591, 23.457], [2.996, 8.593, 23.45], [8.246, 2.048, 23.072], [2.994, 3.345, 23.443], [5.196, 7.764, 15.077], [5.099, 3.69, 15.976], [9.995, 3.344, 23.448], [4.745, 0.574, 21.684], [9.9, 7.323, 19.137], [8.374, 4.674, 17.83], [6.539, 4.555, 19.93], [2.951, 4.172, 19.705], [4.868, 8.458, 19.414], [1.766, 4.449, 15.747], [4.748, 5.827, 21.679], [1.557, 1.474, 18.657], [6.494, 3.344, 23.438], [1.248, 9.416, 17.942], [2.994, 9.961, 21.976], [6.234, 0.659, 18.013], [3.001, 6.15, 23.496], [6.495, 9.818, 19.798], [8.248, 0.571, 21.688], [10.062, 4.594, 19.876], [0.307, 5.963, 15.65], [10.401, 9.131, 14.858], [2.996, 0.904, 23.499], [1.422, 6.337, 18.093], [1.244, 0.572, 21.689], [4.743, 3.301, 21.484], [6.496, 9.962, 21.976], [6.766, 2.163, 19.181], [6.498, 6.151, 23.495], [4.8, 9.626, 17.66], [8.252, 3.295, 21.486], [8.248, 5.824, 21.684], [8.199, 8.46, 19.03], [4.919, 3.309, 19.419], [4.744, 2.05, 23.068], [4.749, 7.297, 23.074], [9.997, 6.149, 23.5], [9.998, 4.71, 21.972], [8.058, 10.1, 17.641], [1.248, 7.296, 23.078], [3.156, 3.464, 16.738], [6.499, 8.593, 23.448], [3.39, 7.152, 19.274], [4.747, 8.549, 21.492], [6.494, 0.904, 23.496], [1.428, 7.971, 19.322], [8.641, 10.09, 15.327], [1.02, 0.236, 15.129], [0.568, 3.998, 17.396], [6.364, 5.221, 15.864], [7.04, 6.968, 15.369], [0.816, 7.479, 14.548], [10.345, 9.417, 12.862], [6.02, 1.845, 16.408], [7.973, 8.133, 14.046], [9.265, 0.848, 13.558], [8.292, 7.301, 17.089], [2.721, 7.992, 14.566], [6.703, 5.707, 17.85], [4.585, 3.358, 14.099], [3.248, 5.543, 18.181], [2.755, 0.346, 16.002], [4.048, 9.726, 14.661]]}, "structure_after_r2SCAN": {"cell_angstrom": [10.5, 10.5, 29.0], "elements": "O O O Si O O Si O O Si Si Si O O Si Si O Si O Si O Si Si Si O O Si O Si O O O Si Si O O Si O O Si O O Si O O O O O O O O O O Si O Si Si O O Si O O O O O O O O Si O O O O O O O Hf Hf Hf Hf Hf Hf O Hf O Hf O O O O Hf O Hf O O O Hf O O Hf O O O O O O Hf Hf O O O O Hf Hf O O O O O O O O O O Hf O O O O O Hf Hf Hf Hf O Hf O Hf O O O O O Hf Y Mg O O Mg Mg Mg O O O O O Mg O Mg O Y", "tags": "10010000100000111011110111110010001010000100001011110011000110000111010121122221211111121222112222112211111121212121211121222121221122221212122111111111111111111", "positions_angstrom": [[0.65, 1.945, 11.885], [1.394, 6.51, 7.755], [8.62, 4.161, 5.498], [0.754, 6.622, 11.293], [8.257, 10.079, 9.037], [5.277, 7.773, 5.969], [3.845, 8.242, 6.537], [9.301, 0.424, 6.936], [4.769, 8.593, 10.234], [4.896, 7.31, 9.248], [1.675, 0.043, 9.123], [8.517, 4.153, 8.626], [9.757, 8.275, 7.669], [2.667, 0.768, 8.086], [8.127, 10.209, 10.635], [4.009, 6.824, 14.452], [2.019, 3.552, 13.873], [6.628, 7.547, 6.823], [4.643, 6.001, 10.156], [1.946, 0.962, 12.025], [3.277, 1.764, 12.383], [7.98, 7.712, 12.425], [4.367, 3.67, 6.54], [5.564, 9.124, 11.52], [8.901, 1.042, 11.016], [0.138, 5.129, 11.487], [9.053, 4.81, 11.578], [0.436, 7.548, 12.561], [2.022, 5.938, 6.372], [6.277, 7.185, 8.39], [8.804, 8.936, 11.547], [3.202, 4.806, 6.406], [3.911, 0.792, 7.076], [8.727, 9.536, 7.587], [5.638, 2.455, 10.478], [3.847, 7.892, 8.141], [9.561, 1.854, 12.252], [3.892, 2.138, 6.118], [4.679, 3.568, 8.13], [0.535, 7.675, 8.476], [0.061, 2.708, 6.666], [8.939, 3.37, 12.342], [7.195, 4.681, 6.168], [7.486, 8.92, 6.756], [1.434, 8.998, 8.719], [0.747, 5.16, 5.656], [10.166, 0.898, 16.238], [3.81, 9.864, 6.295], [0.058, 7.178, 9.929], [6.599, 10.274, 11.05], [6.479, 7.809, 11.888], [1.648, 10.401, 13.189], [7.202, 4.192, 7.706], [10.064, 4.243, 6.317], [8.391, 6.132, 12.299], [3.699, 5.781, 11.476], [5.148, 2.332, 9.058], [7.341, 6.294, 6.107], [0.371, 0.977, 8.922], [3.374, 3.258, 12.986], [2.149, 0.136, 10.642], [2.702, 7.331, 5.783], [9.688, 4.899, 7.769], [8.979, 2.593, 8.742], [5.714, 4.137, 5.69], [2.341, 6.547, 11.066], [3.415, 4.221, 11.681], [8.36, 4.748, 10.104], [9.943, 1.676, 7.791], [4.24, 6.331, 12.91], [5.21, 1.019, 8.072], [4.705, 9.681, 12.711], [10.1, 0.92, 23.326], [3.148, 9.665, 19.651], [9.861, 9.778, 19.647], [1.351, 3.313, 21.311], [3.103, 4.73, 21.792], [1.351, 2.068, 22.898], [8.357, 7.312, 22.902], [10.048, 5.936, 17.396], [6.603, 4.731, 21.791], [10.378, 0.498, 18.142], [4.494, 1.519, 18.576], [8.395, 3.522, 19.243], [3.534, 5.623, 15.454], [3.069, 0.259, 17.849], [9.848, 2.15, 19.094], [8.362, 8.562, 21.319], [5.099, 4.65, 17.766], [1.352, 5.841, 21.511], [10.104, 9.976, 21.804], [1.354, 8.562, 21.318], [1.173, 3.372, 19.098], [6.554, 7.326, 18.856], [10.107, 8.609, 23.281], [3.102, 8.611, 23.274], [8.352, 2.065, 22.896], [3.1, 3.363, 23.267], [5.279, 7.688, 14.99], [5.192, 3.676, 15.805], [10.101, 3.361, 23.272], [4.852, 0.592, 21.508], [10.002, 7.341, 18.975], [8.474, 4.662, 17.652], [6.647, 4.579, 19.749], [3.067, 4.206, 19.543], [4.963, 8.473, 19.239], [1.85, 4.398, 15.63], [4.854, 5.845, 21.503], [1.659, 1.505, 18.525], [6.6, 3.362, 23.262], [1.352, 9.456, 17.791], [3.1, 9.979, 21.801], [6.324, 0.667, 17.85], [3.107, 6.168, 23.32], [6.582, 9.838, 19.626], [8.354, 0.589, 21.512], [10.165, 4.634, 19.697], [0.389, 5.918, 15.514], [10.5, 9.142, 14.809], [3.102, 0.922, 23.323], [1.528, 6.378, 17.909], [1.35, 0.59, 21.514], [4.85, 3.318, 21.308], [6.602, 9.98, 21.8], [6.88, 2.207, 18.946], [6.604, 6.168, 23.319], [4.877, 9.638, 17.467], [8.358, 3.313, 21.31], [8.355, 5.842, 21.508], [8.296, 8.459, 18.868], [5.028, 3.333, 19.248], [4.851, 2.068, 22.892], [4.855, 7.315, 22.898], [10.103, 6.166, 23.324], [10.104, 4.728, 21.796], [8.148, 10.102, 17.499], [1.354, 7.313, 22.903], [3.246, 3.402, 16.599], [6.605, 8.61, 23.272], [3.486, 7.176, 19.114], [4.853, 8.567, 21.316], [6.6, 0.922, 23.321], [1.519, 8.001, 19.15], [8.715, 10.084, 15.25], [1.08, 0.295, 15.046], [0.662, 4.0, 17.274], [6.488, 5.172, 15.691], [7.141, 6.934, 15.239], [0.881, 7.474, 14.494], [10.437, 9.427, 12.81], [6.07, 1.803, 16.224], [8.051, 8.177, 13.972], [9.372, 0.823, 13.493], [8.381, 7.293, 16.943], [2.797, 7.915, 14.503], [6.8, 5.694, 17.703], [4.663, 3.376, 13.931], [3.35, 5.577, 18.004], [2.818, 0.385, 15.884], [4.106, 9.658, 14.677]]}, "run_times": ["melt and quench of 2 cells with the learned potential PET-MAD, 64 runs (161 atoms): 2,203 to 5,291 s each on 4 vCPUs (AMD EPYC, Intel Xeon).", "r²SCAN relaxation, 128 runs (161 atoms): 107 to 1,640 s each on 16 vCPUs (AMD EPYC, Intel Xeon).", "HSE06 single point, 4 runs (161 atoms): 355 to 599 s each on 16 vCPUs (AMD EPYC)."]}